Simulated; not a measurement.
{"formula": "Hg2SnS2Br2", "space_group": "P2_1/c", "property": "refractive index and optical absorption", "method": {"name": "r²SCAN+rVV10 by independent particles, moved to HSE06's gap, without excitons, local fields, phonons or spin–orbit coupling", "program": "dft", "known_error": "In our tests on 54 crystals with direct gaps over 1.2 eV, it missed the refractive index measured below the gap by 3% on average, while Abbe numbers were about a quarter too high, and absorption near the edge was often only half the measured."}, "notes": ["If p, d or f levels of Hg form a band edge, spin–orbit coupling mixes them, which can brighten a weak or forbidden transition, though not one that parity forbids.", "The onsets share the error of HSE06's gap. In our tests on 150 semiconductors to which it gave 1 to 4 eV, HSE06 missed the measured gap by 0.3 eV on average, and was up to about 1 eV too narrow in ionic ones.", "Coordinates of k are in the reciprocal axes of the conventional cell.", "The remaining notes are on the crystal's structure and ground state.", "The gap in r²SCAN+rVV10 is typically 20 to 30% too narrow, by our tests."], "caution": "The crystal's structure or ground state is in some doubt; see the notes after the results.", "structure": {"cell": {"a": 9.296, "b": 8.065, "c": 12.506, "beta": 123.79}, "sites": [["Hg", "4e", 0.0845, 0.1806, 0.1249], ["Hg", "4e", 0.2643, 0.0567, 0.8898], ["Sn", "4e", 0.3555, 0.5859, 0.0791], ["S", "4e", 0.2027, 0.5844, 0.5254], ["S", "4e", 0.3543, 0.1889, 0.7678], ["Br", "4e", 0.0535, 0.1084, 0.3795], ["Br", "4e", 0.3956, 0.6744, 0.8786]], "relaxed_in": "r²SCAN+rVV10", "starting_structure": "a calculated one from the Materials Project"}, "values": {"refractive_index_at_long_wavelengths": 2.48, "electronic_permittivity": 6.14, "refractive_index_at_589_nm": 2.66, "refractive_index_at_589_nm_by_polarisation": {"at 15° from c": 2.6, "along b": 2.68, "at 19° from a": 2.69}, "birefringence_at_long_wavelengths": 0.071, "birefringence_at_589_nm": 0.088, "abbe_number": 9.9, "onset_of_direct_absorption_at_1_per_μm_eV": 2.95, "onset_above_band_gap_eV": 0.26, "onset_of_direct_absorption_at_10_per_μm_eV": 3.2, "direct_absorption_at_589_nm_per_μm": 0, "efficiency_of_an_ideal_solar_cell_0.5_μm_thick_by_direct_absorption_percent": 5.0}, "ground_state": {"method": "r²SCAN+rVV10", "program": "dft", "energy_above_hull_meV_per_atom": 8, "magnetic_order": "none"}, "notes_on_the_results": {"notes": ["Every transition is moved up by 0.60 eV, which makes the least direct gap 2.84 eV, as in HSE06. The band gap in HSE06 is 2.69 eV, and without phonons nothing is absorbed between the two.", "The transition across r²SCAN+rVV10's least direct gap, at a point near k = (0, 0.23, 0), is weak: its Kane energy 2|p|²/m is 0.03 eV, as a mean over polarisations. The first transition at that point whose mean Kane energy is 1 eV or more lies 0.54 eV higher.", "The polarisations' onsets lie close together: their spread, from where one reaches 1 per μm to where all do, is 0.05 eV.", "Up to 10 eV, the mean ε₂, smoothed by 0.1 eV, has a peak of 11 at 5.0 eV.", "Sunlight (AM1.5G) offers 4.1 mA/cm² above the band gap of 2.69 eV, of which a film 500 nm thick on a mirror, with no reflection at its front, absorbs 2.3 by direct transitions. With only the radiative loss of a perfect absorber with that gap, a film's efficiency would be 5.0%.", "The remaining notes are on the crystal's structure and ground state.", "Learned potentials relaxed some other structures of this formula and put them higher, and DFT didn't calculate them, so one may still be lower."]}, "run_times": {"this_property": ["HSE06 single point with band energies (28 atoms, 18 k-points, bands at 8 k-points): 64 s on 32 vCPUs (AMD EPYC).", "r²SCAN+rVV10 single point with independent-particle optics (28 atoms, 24 k-points, 12-point k-mesh for the optics, 298 bands, k·p interpolation between the k-points): 48 s on 16 vCPUs (AMD EPYC).", "r²SCAN+rVV10 single point with independent-particle optics (28 atoms, 24 k-points, 1 k-point for the optics, 51 empty bands): 29 s on 16 vCPUs (AMD EPYC).", "Together these used 55 vCPU-minutes."]}}